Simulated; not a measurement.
{"formula": "La2Cu3Sn6", "space_group": "Cmcm", "property": "plasma frequency and Fermi velocity", "method": {"name": "r²SCAN", "program": "The DFT code and BoltzTraP2 26.3.1", "known_error": "In our tests on 28 metals, its plasma frequencies missed the measured ones by 13% in the median and were mostly too high, most of all in the magnets Fe and FeSn, at 1.7 and 2.6 times the measured."}, "notes": ["The sums over the Fermi surface are at 300 K, without spin–orbit coupling. The plasma frequency is Drude's, unscreened. All electrons are taken to have one mean free path λ, which isn't calculated. Correlations that make electrons heavier are left out.", "The remaining notes are on the crystal's structure and ground state.", "r²SCAN puts grey tin, the reference for Sn, about 0.1 eV per atom too far below white tin, the metal (against the real difference in Mehl et al., arXiv:2010.07168). So a metal's formation energy can be about 0.1 eV too high for each Sn atom, as our fit to measured intermetallics also finds, with a wide scatter. That changes its energy above the hull only where elemental Sn is a competing phase."], "caution": "Some of these results are doubtful; see the notes after them.", "values": {"plasma_frequency_eV": 2.89, "rms_fermi_velocity_1e5_m_per_s": 5.16, "resistivity_times_mean_free_path_1e-16_ohm_m2": 33.1, "lowest_plasma_frequency_eV": 2.13, "highest_plasma_frequency_eV": 3.36, "resistivity_times_mean_free_path_along_best_axis_1e-16_ohm_m2": 25.3, "resistivity_times_mean_free_path_along_worst_axis_1e-16_ohm_m2": 53.3}, "structure": {"cell": {"a": 6.378, "b": 25.761, "c": 6.384}, "sites": [["La", "4c", 0, 0.0933, 0.25], ["La", "4c", 0, 0.4065, 0.25], ["Cu", "4c", 0, 0.8511, 0.25], ["Cu", "8e", 0.2675, 0, 0], ["Sn", "4c", 0, 0.5572, 0.25], ["Sn", "4c", 0, 0.952, 0.25], ["Sn", "16h", 0.2342, 0.3054, 0.5163]], "relaxed_in": "r²SCAN", "starting_structure": "a guess, made by putting other elements into another crystal's structure, and relaxing or resizing it with learned potentials"}, "ground_state": {"method": "r²SCAN", "program": "dft", "energy_above_hull_meV_per_atom": 1, "magnetic_order": "none"}, "notes_on_the_results": {"notes": ["The plasma frequency is 3.36 eV along c, 3.04 along a and 2.13 along b, with a root mean square of 2.89. On their own k-mesh, these sums have 0.29 states per eV and atom at the Fermi level.", "The resistivity times λ is 25.3 × 10⁻¹⁶ Ω m² along c, 31.0 along a and 53.3 along b, with a harmonic mean of 33.1.", "A check of the slopes at some points suggests that the interpolation makes the plasma frequency about 3% too low.", "The remaining notes are on the crystal's structure and ground state.", "Learned potentials relaxed some other structures of this formula and put them higher, and DFT didn't calculate them, so one may still be lower."]}, "run_times": {"this_property": ["r²SCAN single point with band energies, 30 runs (22 atoms, 100 k-points): from 17 s (bands at 42 k-points) to 5.5 min (bands at 714 k-points) on 16 vCPUs, summing to 74 min.", "BoltzTraP2, band interpolation and Boltzmann transport, 5 runs (22 atoms, 8 bands): from 3 s (42 irreducible k-points) to 13 s (1,268 irreducible k-points) on 4 vCPUs (AMD EPYC), summing to 28 s.", "BoltzTraP2, band interpolation and Boltzmann transport, 2 runs (22 atoms, 8 bands): 52 s (3,392 irreducible k-points) and 5.2 min (9,280 irreducible k-points) on 32 vCPUs.", "Together these used 23 vCPU-hours."]}}